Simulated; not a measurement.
{"formula": "ZrSi64", "space_group": "P-43m", "property": "phonon spectrum", "method": {"name": "harmonic phonons by finite displacements in r²SCAN", "program": "The DFT code for the forces and phonopy 4.13 for the interpolation, with our own scripts for the force constants and sums", "known_error": "In our tests on crystals that r²SCAN makes magnetic metals, the highest optical frequency at Γ, without any longitudinal shift, was typically 4% from the measured one and at worst 19% (12 crystals), but it gave a stable ferromagnet (hcp Co) a large imaginary mode in two programs."}, "notes": ["The force constants are from frozen waves at 4 distinct wavevectors, on a superlattice that is at least 21 Å across.", "The electrons are smeared by 0.15 eV, which weakens any anomaly that comes from the Fermi surface.", "The sums over the modes are given whether or not the crystal survives to each temperature, and leave out anharmonicity, thermal expansion, the electrons' part and the spins' part.", "But for a few atoms, the crystal's cell is nearly 32 copies of a smaller one.", "The smaller cell's bands and phonon branches are folded into this one's zone, so a gap may be direct, or a state or mode lie at Γ, only by that folding.", "The k-points can move a metal's low modes far: in our tests a denser mesh raised one by half in one metal, and made a large imaginary one real in another.", "The spectrum is that of this magnetic state, and weak moments that the real metal lacks could hide an instability.", "An instability that the Fermi surface causes between the calculated wavevectors could be missed, as could a weak one to a uniform strain.", "The Debye temperature is that of a Debye spectrum with the same mean frequency, and can lie far from the usual one, which rests on the sound waves.", "The dispersion's lines are in the reciprocal axes of the conventional cell, and run from Γ up to the wave that doubles the primitive cell. A point with * is interpolated, which is least sure for the lowest branches, and can make a real mode imaginary. Only the lowest and the highest modes are listed, and … stands for the rest.", "The remaining notes are on the crystal's structure and ground state.", "r²SCAN can give a metal moments that are too large, or that the real one lacks, and can choose the wrong order."], "structure": {"cell": {"a": 10.927}, "sites": [["Zr", "1a", 0, 0, 0], ["Si", "4e", 0.1332, 0.1332, 0.1332], ["Si", "4e", 0.2553, 0.2553, 0.2553], ["Si", "4e", 0.6251, 0.6251, 0.6251], ["Si", "4e", 0.7498, 0.7498, 0.7498], ["Si", "6f", 0.2573, 0, 0], ["Si", "6g", 0.2502, 0.5, 0.5], ["Si", "12h", 0.2501, 0.5, 0], ["Si", "12i", 0.126, 0.126, 0.6239], ["Si", "12i", 0.3762, 0.3762, 0.1237]], "relaxed_in": "r²SCAN", "starting_structure": "a calculated one from the Open Quantum Materials Database"}, "values": {"has_imaginary_modes": false, "highest_frequency_cm-1": 528, "optical_frequencies_at_gamma_cm-1": [112, 112, 112, 114, 114, 114, 120, 120, 120, 124, 124, 128, 128, 128, 131, 131, 131, 131, 131, 131, 139, 139, 139, 142, 142, 142, 143, 143, 143, 143, 153, 153, 153, 159, 159, 161, 161, 161, 185, 185, 185, 189, 189, 189, 196, 196, 196, 198, 198, 198, 199, 199, 206, 206, 206, 206, 207, 207, 207, 208, 208, 216, 216, 216, 231, 233, 233, 233, 236, 236, 251, 267, 267, 267, 278, 278, 278, 278, 278, 279, 279, 279, 282, 289, 289, 289, 320, 320, 320, 326, 326, 352, 352, 352, 355, 355, 355, 355, 366, 366, 366, 377, 377, 377, 381, 390, 390, 401, 401, 401, 410, 411, 411, 411, 411, 417, 417, 422, 422, 422, 425, 425, 425, 428, 448, 448, 448, 455, 455, 456, 456, 456, 457, 457, 457, 464, 464, 464, 464, 464, 468, 468, 468, 469, 469, 469, 470, 470, 470, 471, 473, 473, 473, 474, 474, 474, 474, 479, 479, 479, 482, 482, 482, 484, 484, 484, 484, 484, 484, 484, 484, 485, 485, 485, 486, 486, 486, 487, 487, 487, 487, 487, 487, 491, 491, 507, 507, 507, 524, 528, 528, 528], "frequencies_at_zone_boundary_cm-1": {"X": [76, 76, 78, 78, 114, 123, 123, 126, 126, 127, 127, 128, 129, 131, 133, 133, 136, 137, 137, 137, 143, 143, 143, 147, 148, 148, 150, 152, 152, 153, 153, 154, 154, 157, 157, 157, 157, 158, 158, 158, 164, 167, 171, 171, 172, 173, 173, 173, 177, 178, 178, 178, 181, 181, 181, 183, 184, 187, 204, 206, 206, 210, 213, 213, 218, 218, 218, 218, 235, 238, 238, 242, 242, 242, 245, 246, 249, 284, 284, 284, 290, 292, 292, 297, 309, 312, 313, 313, 324, 324, 325, 325, 327, 328, 328, 332, 332, 338, 348, 349, 349, 349, 366, 376, 376, 381, 381, 381, 383, 385, 386, 388, 389, 389, 401, 401, 410, 414, 418, 418, 422, 422, 436, 442, 442, 443, 443, 451, 455, 456, 456, 457, 458, 458, 459, 459, 459, 461, 461, 462, 462, 463, 463, 463, 464, 464, 466, 466, 467, 468, 471, 471, 471, 473, 473, 473, 475, 475, 476, 476, 477, 477, 477, 478, 478, 478, 478, 479, 480, 482, 482, 482, 482, 484, 484, 484, 485, 485, 485, 485, 485, 486, 486, 487, 487, 494, 494, 497, 497, 501, 504, 523, 527, 527, 528], "M": [87, 87, 91, 91, 103, 111, 111, 116, 116, 116, 120, 122, 122, 124, 124, 135, 141, 141, 142, 142, 143, 147, 150, 151, 151, 153, 153, 153, 156, 156, 156, 157, 158, 158, 159, 165, 165, 165, 167, 167, 169, 169, 169, 169, 169, 172, 174, 175, 177, 177, 178, 178, 179, 179, 179, 183, 188, 188, 191, 191, 191, 191, 199, 206, 208, 210, 210, 216, 216, 221, 233, 265, 265, 270, 273, 273, 274, 277, 282, 284, 284, 286, 294, 294, 302, 302, 303, 317, 317, 321, 322, 325, 325, 328, 331, 331, 335, 337, 338, 346, 348, 348, 365, 365, 367, 368, 374, 375, 381, 381, 391, 392, 395, 395, 409, 409, 415, 416, 424, 424, 425, 426, 430, 440, 440, 444, 449, 450, 451, 451, 452, 456, 458, 458, 459, 460, 461, 461, 461, 463, 464, 464, 465, 466, 466, 467, 467, 469, 469, 470, 470, 471, 472, 472, 472, 474, 474, 474, 474, 475, 476, 477, 477, 478, 478, 478, 479, 479, 479, 479, 479, 482, 482, 483, 483, 484, 485, 485, 487, 487, 487, 487, 488, 490, 493, 495, 495, 495, 496, 496, 499, 523, 527, 527, 527], "R": [90, 90, 90, 96, 96, 96, 97, 97, 97, 97, 97, 97, 97, 97, 109, 109, 137, 137, 137, 141, 141, 141, 145, 145, 145, 146, 146, 146, 147, 149, 149, 149, 149, 149, 150, 154, 154, 154, 160, 160, 185, 185, 185, 192, 192, 192, 192, 192, 192, 201, 201, 201, 203, 203, 203, 203, 203, 203, 203, 203, 205, 205, 205, 213, 214, 214, 214, 220, 220, 220, 220, 220, 220, 227, 240, 281, 281, 281, 286, 286, 286, 291, 291, 312, 312, 312, 317, 318, 318, 318, 321, 321, 322, 323, 323, 323, 324, 324, 324, 324, 324, 324, 360, 360, 360, 382, 382, 408, 408, 408, 410, 410, 411, 413, 413, 413, 414, 414, 414, 415, 415, 415, 415, 415, 415, 425, 448, 448, 448, 452, 452, 462, 462, 462, 464, 464, 464, 464, 464, 464, 466, 468, 468, 468, 469, 469, 469, 471, 471, 471, 472, 472, 472, 472, 472, 473, 475, 475, 475, 477, 478, 478, 478, 479, 479, 479, 480, 480, 480, 480, 480, 480, 481, 481, 481, 485, 485, 485, 490, 490, 492, 492, 492, 494, 494, 494, 494, 494, 496, 496, 496, 524, 527, 527, 527]}, "dispersion_cm-1": {"(ζ, 0, 0)": {"ζ = 0": [0, 0, 0, 112, 112, 112, 114, 114, 114, 120, 120, 120, 124, 124, 128, 128, 128, 131, 131, 131, 131, 131, 131, 139, 139, 139, 142, 142, 142, 143, 143, 143, 143, 153, 153, 153, 159, 159, 161, 161, 161, "…", 487, 487, 487, 491, 491, 507, 507, 507, 524, 528, 528, 528], "ζ = 1/4*": [41, 41, 61, 106, 106, 117, 118, 118, 119, 123, 123, 126, 127, 129, 129, 132, 133, 133, 133, 135, 136, "…", 504, 504, 506, 523, 527, 527, 528], "ζ = 1/2": [76, 76, 78, 78, 114, 123, 123, 126, 126, 127, 127, 128, 129, 131, 133, 133, 136, 137, 137, 137, 143, 143, 143, "…", 501, 504, 523, 527, 527, 528]}, "(ζ, ζ, 0)": {"ζ = 0": [0, 0, 0, 112, 112, 112, 114, 114, 114, 120, 120, 120, 124, 124, 128, 128, 128, 131, 131, 131, 131, 131, 131, 139, 139, 139, 142, 142, 142, 143, 143, 143, 143, 153, 153, 153, 159, 159, 161, 161, 161, "…", 487, 487, 487, 491, 491, 507, 507, 507, 524, 528, 528, 528], "ζ = 1/4*": [47, 57, 89, 106, 107, 112, 115, 116, 119, 121, 124, 124, 125, 126, 129, "…", 504, 523, 527, 527, 528], "ζ = 1/2": [87, 87, 91, 91, 103, 111, 111, 116, 116, 116, 120, 122, 122, 124, 124, 135, 141, 141, 142, 142, 143, "…", 496, 496, 499, 523, 527, 527, 527]}, "(ζ, ζ, ζ)": {"ζ = 0": [0, 0, 0, 112, 112, 112, 114, 114, 114, 120, 120, 120, 124, 124, 128, 128, 128, 131, 131, 131, 131, 131, 131, 139, 139, 139, 142, 142, 142, 143, 143, 143, 143, 153, 153, 153, 159, 159, 161, 161, 161, "…", 487, 487, 487, 491, 491, 507, 507, 507, 524, 528, 528, 528], "ζ = 1/4*": [59, 59, 103, 103, 108, 108, 113, 113, 117, 117, 117, 118, 121, 121, 126, 130, 130, 137, 137, 140, 141, 142, 142, 147, 147, "…", 499, 502, 502, 523, 527, 527, 527], "ζ = 1/2": [90, 90, 90, 96, 96, 96, 97, 97, 97, 97, 97, 97, 97, 97, 109, 109, 137, 137, 137, 141, 141, 141, 145, 145, 145, 146, 146, 146, 147, 149, 149, 149, 149, 149, 150, 154, 154, 154, "…", 494, 494, 494, 494, 494, 496, 496, 496, 524, 527, 527, 527]}}, "density_of_states": {"bin_width_cm-1": 40, "percent_of_modes": [0, 1, 4, 13, 12, 7, 3, 6, 7, 5, 6, 22, 12, 2]}, "mean_frequency_cm-1": 325, "mean_frequency_by_element_cm-1": {"Zr": 202, "Si": 327}, "debye_temperature_of_the_mean_frequency_K": 624, "widest_gap_cm-1": 16, "branch_groups": [{"branches": 191, "range_cm-1": [0, 507], "kinetic_energy_percent": {"Si": 98}}, {"branches": 4, "range_cm-1": [523, 528], "kinetic_energy_percent": {"Si": 97}}], "zero_point_energy_meV_per_atom": 60.4, "vibrational_free_energy_meV_per_atom": {"50 K": 60, "100 K": 59, "200 K": 51, "298 K": 35, "600 K": -53, "1000 K": -225}, "vibrational_entropy_J_per_K_mol_atoms": {"50 K": 0.8, "100 K": 4.1, "200 K": 12.2, "298 K": 19.4, "600 K": 34.9, "1000 K": 47.1}, "isochoric_heat_capacity_J_per_K_mol_atoms": {"50 K": 2.3, "100 K": 7.7, "200 K": 16.0, "298 K": 20.0, "600 K": 23.5, "1000 K": 24.4}, "isochoric_specific_heat_at_298_K_J_per_g_K": 0.688, "mean_on_site_force_constant_N_per_m": {"Zr": 272, "Si": 209}, "rms_displacement_along_one_axis_at_298_K_Å": {"Zr": 0.063, "Si": 0.078}, "rms_displacement_along_one_axis_at_0_K_Å": {"Zr": 0.034, "Si": 0.049}}, "ground_state": {"method": "r²SCAN", "program": "dft", "energy_above_hull_meV_per_atom": 64, "magnetic_order": "ferromagnetic"}, "notes_on_the_results": {"notes": ["The zone's boundary is listed only where a wave doubles the cell. The softest mode there has 91% of its kinetic energy on Si, and moves the atoms mostly across the wavevector.", "The forces are those of its calculated ferromagnetic order at 0 K."]}, "run_times": {"this_property": ["r²SCAN single point, 92 runs (spin-polarised): from 49 s (65 atoms, 32 k-points) to 15 min (130 atoms, 16 k-points) on 16 vCPUs (AMD EPYC), summing to 6.4 h.", "phonopy, phonon spectrum and thermal properties from given force constants (65 atoms): 3 s on 4 vCPUs (AMD EPYC).", "phonopy, phonon density of states from given force constants (65 atoms): 2 s on 4 vCPUs (AMD EPYC).", "phonopy, phonon dispersion from given force constants (65 atoms): 2 s on 4 vCPUs (AMD EPYC).", "Together these used 102 vCPU-hours."]}}